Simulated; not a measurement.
{"formula": "Na2Mn2VSe6", "space_group": "C2/m", "property": "orbital make-up of the electronic states", "method": {"name": "r²SCAN, with Löwdin's projections of the states", "program": "our DFT code", "known_error": "In our tests on 61 crystals, our DFT code and VASP agreed within 0.05 eV on a centre and 1 point on a share nine times in ten, but another choice of orbitals often changes a share by 10 to 60% of itself, and typically moves a centre by 0.1 eV, or by 0.3 for an early metal's d and 0.7 for a metal's p."}, "notes": ["Our DFT code projects the states on free atoms' orbitals, made orthogonal by Löwdin's method, and our own script averages over energy, so counts and shares are approximate.", "A shell's centre is the mean energy of the middle 80% of its filled states, over all its element's atoms, and its marks are the means around their 10% and 90% points. Its count includes its share of the bonds, so a formally empty shell has one too.", "Energies are from the Fermi level, and states are counted down to −12 eV, or −17 for V 3d and Se 4p. A shell may have gaps between its marks, so its centre is a mean and needn't be a level. Weight in a distant band can pull a mark far out, and the centre too.", "Densities of states are of both spins, and are converged to about 5%, except beside narrow peaks and in dips. Those at the Fermi level are averaged over about 0.1 eV, so beside a steep edge they take in its tail.", "The rest of the states lies in shells that aren't named, such as most elements' outer s, or in no orbital, as between the atoms. Most metals' empty p shells aren't projected on, so their neighbours' counts and shares take in part of that weight.", "These states are calculated without spin–orbit coupling, which would split Se 4p.", "The remaining notes are on the crystal's structure and ground state.", "r²SCAN can give a metal moments that are too large, or that the real one lacks, and can choose the wrong order."], "caution": "The crystal's structure or ground state is in some doubt; see the notes after the results.", "values": {"filled_shells": {"Mn 3d": {"electrons_per_atom": 5.3, "centre_eV": -3.61, "lower_mark_eV": -4.8, "upper_mark_eV": -2.0}, "V 3d": {"electrons_per_atom": 3.7, "centre_eV": -1.54, "lower_mark_eV": -4.5, "upper_mark_eV": -0.2}, "Se 4p": {"electrons_per_atom": 4.8, "centre_eV": -2.95, "lower_mark_eV": -4.8, "upper_mark_eV": -1.1}}, "states_at_the_fermi_level_per_eV_per_atom": 0.16, "mean_states_per_eV_per_atom_in_ranges_from_the_fermi_level": {"−1.5 to 0 eV": 0.43, "−0.3 to 0 eV": 0.38, "0 to 0.3 eV": 0.24, "0 to 1.5 eV": 0.37}, "shares_at_the_fermi_level_percent": {"Se 4p": 48, "V 3d": 42, "Mn 3d": 7, "the rest": 3}, "states_at_the_fermi_level_per_eV_per_atom_of_its_element": {"Mn 3d": 0.064, "V 3d": 0.76, "Se 4p": 0.14}}, "structure": {"cell": {"a": 6.461, "b": 11.085, "c": 7.245, "beta": 107.67}, "sites": [["Na", "4g", 0, 0.167, 0], ["Mn", "4h", 0, 0.333, 0.5], ["V", "2c", 0, 0, 0.5], ["Se", "4i", 0.2696, 0, 0.2987], ["Se", "8j", 0.2346, 0.1683, 0.7]], "relaxed_in": "r²SCAN", "starting_structure": "a calculated one from the Alexandria database"}, "ground_state": {"method": "r²SCAN", "program": "our DFT code", "energy_above_hull_meV_per_atom": 0, "magnetic_order": "ferromagnetic", "kind_of_order_is_decided_in_this_method": false}, "repeats": [{"of": "the analysis of the shells", "report": ["Our own script projected VASP's r²SCAN states of our DFT code's structure on free atoms' orbitals, made orthogonal by Löwdin's method, so counts and shares are approximate.", "Filled states per atom, of the shells that this analysis covers, with their centre, and in brackets their mean energies around the 10% and the 90% mark: Mn 3d, 5.3 electrons at −3.61 eV (−4.77 to −2.05); V 3d, 3.7 electrons at −1.54 eV (−4.46 to −0.20); Se 4p, 4.8 electrons at −2.94 eV (−4.79 to −1.12).", "Energies are from the Fermi level, and states are counted down to −12 eV, or −17 for V 3d and Se 4p. A shell may have gaps between its marks, and a little weight in a distant band can pull either one far out."]}, {"of": "the analysis of the Fermi level", "report": ["Our own script projected VASP's r²SCAN states of our DFT code's structure on free atoms' orbitals, made orthogonal by Löwdin's method, so counts and shares are approximate.", "States at the Fermi level, per eV and per atom of each element: Mn 3d 0.061, V 3d 0.723 and Se 4p 0.137. So the states there are 7% Mn 3d, 42% V 3d, 48% Se 4p and 3% in other orbitals.", "All the states, of both spins, per eV and atom: 0.156 at the Fermi level. Below it they average 0.382 over 0.3 eV and 0.432 over 1.5 eV, and above it 0.232 and 0.361.", "Within 1.5 eV of the Fermi level, and averaged over about 0.1 eV, that density is highest (0.69) at −0.40 eV, and stays above half of that from −0.58 to −0.08 eV. It is lowest (0.060) at +1.05 eV."]}], "notes_on_the_results": {"notes": ["Within 1.5 eV of the Fermi level the density of states, per eV and atom and averaged over about 0.1 eV, is highest (0.70) at −0.40 eV. It stays above half of that from −0.58 to −0.08 eV. Within 1.5 eV of the Fermi level it is lowest (0.071) at +1.05 eV.", "The remaining notes are on the crystal's structure and ground state.", "The magnetic order is undecided, since the lowest states are too close to rank with confidence.", "The ground state's bands, in r²SCAN, touch or overlap only slightly, and that functional can close a real gap."]}, "run_times": {"this_property": ["Our DFT code, r²SCAN single point with density of states (11 atoms, 245 k-points, 1,440-point k-mesh for the density of states, spin-polarised): 4.1 min on 16 vCPUs (Intel Xeon)."]}}